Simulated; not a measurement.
{"formula": "Bi2ZnFeO6", "space_group": "R3", "property": "band gap and magnetic moments under pressure", "method": {"name": "r²SCAN+U (U = 2.5 eV on Fe), from cells of slightly less and more volume with the shape and atoms relaxed, at 0 K", "program": "dft", "known_error": "In our tests of r²SCAN on nine mostly stiff crystals without moments, the gap's dE/d ln V was on average 1.0 eV from the measured one and its dE/dP 7 meV per GPa, though a soft crystal's error per GPa can be many times that, and those tests say nothing of a magnet's slopes."}, "notes": ["The slopes leave out spin–orbit coupling, which can change them.", "The remaining notes are on the crystal's structure and ground state.", "In our tests on oxides, the gap in r²SCAN with a U missed measured ones by 0.5 eV on average, and was about as often too wide as too narrow.", "r²SCAN+U can choose the wrong magnetic order, or give one to a crystal that really has none."], "caution": "Some of these results are doubtful; see the notes after them.", "values": {"gap_slope_with_pressure_meV_per_GPa": -8.0, "gap_slope_with_log_volume_eV": 0.89, "least_direct_gap_slope_with_log_volume_eV": 1.1, "log_moment_slope_with_log_volume": 0.1, "hydrostatic_bulk_modulus_GPa": 112}, "structure": {"cell": {"a": 5.564, "c": 14.193}, "sites": [["Bi", "3a", 0, 0, 0], ["Bi", "3a", 0, 0, 0.4926], ["Zn", "3a", 0, 0, 0.2193], ["Fe", "3a", 0, 0, 0.7141], ["O", "9b", 0.0723, 0.7097, 0.2794], ["O", "9b", 0.0902, 0.3484, 0.7766]], "relaxed_in": "r²SCAN+U (U = 2.5 eV on Fe)", "starting_structure": "a calculated one from the Alexandria database"}, "ground_state": {"method": "r²SCAN+U", "program": "dft", "energy_above_hull_meV_per_atom": 88, "band_gap_eV": 0.26, "band_gap_with_spin_orbit_eV": 0.26, "magnetic_order": "antiferromagnetic", "kind_of_order_is_decided_in_this_method": false}, "notes_on_the_results": {"notes": ["With 1% less and more volume (steps of 0.01 in ln V), and the shape and atoms relaxed, in the same magnetic order, the pressure changes by +1.15 and −1.09 GPa, which is a bulk modulus of 112 GPa. Each 1% of volume changes a by 0.21% and c by 0.59%.", "The r²SCAN+U gap changes by −9 meV when squeezed and by +8 meV when stretched, so dE/d ln V is 0.89 eV and dE/dP is −8.0 meV per GPa.", "The least direct gap changes by −12 meV when squeezed and by +10 meV when stretched, so its dE/d ln V is 1.10 eV and its dE/dP is −9.8 meV per GPa.", "The integral of the spin density's size, which is 0.57 μB per atom, changes by −0.11% when squeezed and by +0.10% when stretched, so d ln m/d ln V is 0.10.", "A slope of under 1 eV in the volume is within the method's error, so even its sign is unsure.", "The remaining notes are on the crystal's structure and ground state.", "The magnetic order is undecided, since the states that were compared may fill their orbitals differently.", "In its magnetic order, a distortion strains the crystal by up to 0.5% and shifts atoms by up to 0.02 Å, which is averaged out in the structure that is given."]}, "run_times": {"this_property": ["r²SCAN+U relaxation in a fixed cell, 9 runs (20 atoms, 168 k-points, spin-polarised): from 52 s (1 step) to 2.8 min (6 steps) on 16 vCPUs (AMD EPYC), summing to 21 min.", "r²SCAN+U single point with band energies, 3 runs (20 atoms, 168 k-points, spin-polarised): from 88 s to 1.7 min (both of those: bands at 287 k-points) on 16 vCPUs (AMD EPYC), summing to 4.6 min.", "Together these used 6.8 vCPU-hours."]}}